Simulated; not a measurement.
{"formula": "InS", "space_group": "I4/mmm", "property": "shifts of the vibrations at Γ with pressure", "method": {"name": "harmonic modes at Γ, from force constants by perturbation theory in r²SCAN, in cells with 1% less and more volume, with the shape and atoms relaxed", "program": "The DFT code, with our own scripts for the modes and their slopes", "known_error": "In our tests on 14 insulators without moments, half of 62 measured slopes, all under 10 cm⁻¹ per GPa, were met within 0.4, and nine in ten within 1.1."}, "notes": ["A Grüneisen parameter is −d ln ν/d ln V, and a slope is that times the frequency over the bulk modulus, both at zero pressure and 0 K.", "A line whose frequency is imaginary or zero is given no shift.", "Under 50 cm⁻¹ neither a Grüneisen parameter nor a slope counts as a value, since a small error in the forces can change them much.", "In our tests, two codes' Grüneisen parameters differed by up to 0.15 for lines above 170 cm⁻¹, and mostly by up to 0.4 for those from 90 to 150, and none under 90 was compared. For a line near 90 cm⁻¹ that pressure softens fast, they were −5.9 and −4.4.", "Polar modes are taken at their transverse frequencies.", "A negative frequency is an imaginary one.", "Wavevectors q are in the reciprocal axes of the conventional cell."], "caution": "Some of these results are doubtful; see the notes after them.", "values": {"highest_mode_slope_cm-1_per_GPa": null, "highest_mode_gruneisen_parameter": null, "least_gruneisen_parameter_of_modes_from_50_cm-1": null, "modes": [{"frequency_cm-1": -32, "symmetry": "Eg", "allowed_in": "Raman", "gruneisen_parameter": null, "slope_cm-1_per_GPa": null, "kinetic_energy_and_motion": "In 100%"}, {"frequency_cm-1": 31, "symmetry": "Eu", "allowed_in": "infrared", "gruneisen_parameter": null, "slope_cm-1_per_GPa": null, "kinetic_energy_and_motion": "S 78%, In 22%; stretches In–S"}, {"frequency_cm-1": 185, "symmetry": "A1g", "allowed_in": "Raman", "gruneisen_parameter": null, "slope_cm-1_per_GPa": null, "kinetic_energy_and_motion": "In 85%, S 15%"}, {"frequency_cm-1": 217, "symmetry": "Eg", "allowed_in": "Raman", "gruneisen_parameter": null, "slope_cm-1_per_GPa": null, "kinetic_energy_and_motion": "S 100%; stretches In–S"}, {"frequency_cm-1": 248, "symmetry": "A2u", "allowed_in": "infrared", "gruneisen_parameter": null, "slope_cm-1_per_GPa": null, "kinetic_energy_and_motion": "S 78%, In 22%"}, {"frequency_cm-1": 301, "symmetry": "A1g", "allowed_in": "Raman", "gruneisen_parameter": null, "slope_cm-1_per_GPa": null, "kinetic_energy_and_motion": "S 85%, In 15%"}], "bulk_modulus_GPa": 66, "percent_change_of_axes_for_1_percent_of_volume": {"a": 0.37, "c": 0.26}}, "structure": {"cell": {"a": 3.981, "c": 11.272}, "sites": [["In", "4e", 0, 0, 0.124], ["S", "4e", 0, 0, 0.3481]], "relaxed_in": "r²SCAN", "starting_structure": "a calculated one from the Materials Cloud three-dimensional crystals database, as copied in the data set Massive Atomic Diversity"}, "ground_state": {"method": "r²SCAN", "program": "dft", "energy_above_hull_meV_per_atom": 44, "magnetic_order": "none"}, "notes_on_the_results": {"notes": ["The line at 31 cm⁻¹ would turn imaginary within the range of volume, so its slope holds only close to the relaxed crystal.", "An imaginary frequency means that in r²SCAN the crystal would distort along that vibration. Moving the atoms along the vibration at 32i cm⁻¹ would lower the space group to C2/m, or further, depending on how its components are combined.", "No shift counts as a value, since the structure is unstable as calculated.", "Its harmonic spectrum, by frozen waves, has a mode of 49i cm⁻¹ at the zone-boundary point q = (0, 0, 1), so the crystal may distort at 0 K, and all of this is for the undistorted structure.", "The remaining notes are on the crystal's structure and ground state.", "The crystal lies 44 meV per atom above another structure of this formula, one built by analogy with a form of InSe, in space group P6_3/mmc.", "Another structure of this formula, a measured one (COD 1540925) in space group Pnnm, lies 39 meV per atom below the crystal.", "In r²SCAN, a gap as narrow as this crystal's is often half the real one, or less."]}, "run_times": {"this_property": ["r²SCAN relaxation in a fixed cell, 5 runs (4 atoms, 400 k-points): from 7 s (1 step) to 13 s (4 steps) on 4 vCPUs (AMD EPYC), summing to 46 s.", "r²SCAN DFPT Γ-point phonons with their ground state (4 atoms, 243 k-points): 19 s on 4 vCPUs (AMD EPYC).", "r²SCAN DFPT Γ-point phonons with their ground state, 3 runs (4 atoms, 972 k-points): 15 to 17 s each on 16 vCPUs (AMD EPYC), summing to 48 s.", "Together these used 17 vCPU-minutes."]}}